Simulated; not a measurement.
{"formula": "B4C", "space_group": "Cm", "property": "relaxed structure and ground state", "method": {"name": "RPBE", "program": "dft", "in_general": "The crystal is relaxed with density functional theory in a plane-wave PAW code, using RPBE, a GGA functional, with spin. DFT starts from a learned potential's guess (PET-MAD or PET-OMat) where that lies near the starting structure, and from the starting structure too where the guess goes far. A few collinear magnetic orders are tried wherever a moment survives, and the relaxation keeps the starting symmetry unless such an order lowers it. All this is at 0 K, for perfectly ordered crystals, without zero-point energy, spin–orbit coupling, a Hubbard U or long-range dispersion forces.", "caveats": ["Real boron carbide has mostly B₁₁C icosahedra and C–B–C chains, and is rhombohedral because the C takes different places in different icosahedra. In this ordered monoclinic model it always takes the same."]}, "structure": {"cell": {"a": 8.828, "b": 5.637, "c": 5.088, "beta": 118.87}, "sites": [["B", "2a", 0, 0, 0], ["B", "2a", 0.1854, 0, 0.6567], ["B", "2a", 0.3835, 0, 0.6311], ["B", "2a", 0.6941, 0, 0.8089], ["B", "4b", 0.0249, 0.1625, 0.3239], ["B", "4b", 0.1327, 0.2566, 0.1186], ["B", "4b", 0.251, 0.2543, 0.514], ["B", "4b", 0.3568, 0.161, 0.3042], ["C", "2a", 0.1965, 0, 0.9941], ["C", "2a", 0.5728, 0, 0.9235], ["C", "2a", 0.8176, 0, 0.7007]], "relaxed_in": "RPBE", "starting_structure": "a calculated one from the Materials Project", "before_relaxation": {"space_group": "Cm", "cell": {"a": 8.755, "b": 5.594, "c": 5.046, "beta": 118.8}, "sites": [["B", "2a", 0, 0, 0], ["B", "2a", 0.1852, 0, 0.6566], ["B", "2a", 0.3833, 0, 0.631], ["B", "2a", 0.6939, 0, 0.8082], ["B", "4b", 0.0248, 0.1625, 0.3239], ["B", "4b", 0.1327, 0.2569, 0.1184], ["B", "4b", 0.2509, 0.2544, 0.5141], ["B", "4b", 0.3566, 0.161, 0.3039], ["C", "2a", 0.1964, 0, 0.9943], ["C", "2a", 0.5729, 0, 0.9228], ["C", "2a", 0.8176, 0, 0.7012]]}}, "values": {"volume_Å3_per_atom": 7.39, "density_g_per_cm3": 2.48, "formation_energy_eV_per_atom": -0.092, "band_gap_eV": 2.9, "least_direct_gap_eV": 3.13, "magnetic_order": "none"}, "notes_on_the_results": {"notes": ["Relaxed B₄C: space group Cm, 15 atoms in the primitive cell, 7.39 Å³ per atom, 2.48 g/cm³", "Neighbours: B1 and B6 have 2 C at 1.59 to 1.78 Å and 4 B at 1.76 to 1.81 Å. B2, B3 and B7 have 1 C at 1.61 to 1.67 Å and 5 B at 1.76 to 1.84 Å. B4 has 2 C at 1.44 and 1.45 Å (179° apart). B5 has 6 B at 1.75 to 1.84 Å. B8 has 5 B at 1.75 to 1.82 Å and 1 C at 1.78 Å. C1 has 6 B (1 at 1.67, 1 at 1.75 and 4 at 1.78 Å). C2 and C3 have 4 B at 1.44 to 1.62 Å.", "Formation energy: −0.092 eV per atom, from α-rhombohedral B (space group R-3m) and graphite (space group P6_3/mmc).", "Magnetism: no moments survive from a start with parallel spins.", "Band gap (RPBE): 2.90 eV, indirect, from the zone-boundary point k = (1, 0, 0) to the zone-boundary point k = (0, 0, 0.5). The least direct gap is 3.13 eV, at the zone-boundary point k = (0, 0, 0.5). Here k is in the reciprocal axes of the conventional cell."]}, "run_times": {"this_calculation": ["The learned potential PET-MAD, first guess at the structure, which DFT may not use (15 atoms): 10 s on 4 vCPUs (AMD EPYC).", "RPBE single point, 2 runs (15 atoms): 9 s (392 k-points) and 10 s (80 k-points, spin-polarised) on 4 vCPUs (Intel Xeon).", "RPBE relaxation (15 atoms, 80 k-points, 7 steps): 18 s on 4 vCPUs (Intel Xeon).", "RPBE single point with band energies, 2 runs (15 atoms, 80 k-points): 9 s (bands at 10 k-points) and 26 s (bands at 140 k-points) on 4 vCPUs (Intel Xeon).", "Together these used 5.5 vCPU-minutes."]}}